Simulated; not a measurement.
{"formula": "Ca3Mn2Cu2P4", "space_group": "P-3m1", "property": "relaxed structure and formation energy", "method": {"name": "r²SCAN", "program": "dft", "known_error": "On magnetic metals in our tests, it missed measured formation enthalpies by 0.08 eV per atom and volumes by 2% on average. Its competing phases and elements may have used any of our builds. Put on one zero, their energies agreed within 0.13 meV per atom in nine of ten, but about one magnetic run in fifty ended in another state."}, "notes": ["A learned potential took the relaxation's first steps, and DFT finished it. No distortion of lower symmetry was looked for, except any that an order of spins or orbitals brings, so the crystal may be unstable against one.", "The hull is built from a list of measured and predicted phases of these elements, in the same method. Most of those were relaxed by a learned potential and then loosely by DFT, which in a few left the potential's cell as it was.", "In our tests the cohesive energies of 22 transition metals missed by 0.4 eV per atom on average, and a compound carries its elements' errors in proportion.", "A label such as Ca1 counts that element's sites, in the structure's order.", "Our list of phases has no other structure of this formula, so none was compared.", "r²SCAN can give a metal moments that are too large, or that the real one lacks, and can choose the wrong order."], "caution": "Some of these results are doubtful; see the notes after them.", "values": {"formation_energy_eV_per_atom": -0.994, "energy_above_hull_meV_per_atom": 0, "cohesive_energy_eV_per_atom": 4.09, "band_gap_eV": 0.0, "states_at_fermi_level_per_eV_per_atom": 0.03, "unenhanced_sommerfeld_coefficient_mJ_per_K2_per_mol_of_atoms": 0.07, "density_g_per_cm3": 3.87, "volume_Å3_per_atom": 18.78, "magnetic_order": "antiferromagnetic", "kind_of_order_is_decided_in_this_method": true, "net_moment_μB_per_formula_unit": 0.0, "dimensions_of_bonding": 3, "is_polar": false, "nearest_neighbours_Å": {"Cu–P": 2.32, "Mn–P": 2.44, "Ca–P": 2.95}, "neighbours": {"Ca1": "6 P at 3.04 Å and 6 Cu at 3.05 Å [CaP₆ octahedron, angles 83 to 97°]", "Ca2": "6 P (3 at 2.95 and 3 at 3.05 Å) and 3 Cu at 3.04 Å [CaP₆ octahedron, angles 83 to 96°]", "Mn": "4 P (3 at 2.44 and 1 at 2.46 Å) and 3 Mn at 2.89 Å [MnP₄ tetrahedron]", "Cu": "3 P at 2.32 Å [CuP₃ trigonal plane]", "P1": "3 Cu at 2.32 Å and 6 Ca (3 at 3.04 and 3 at 3.05 Å)", "P2": "4 Mn (3 at 2.44 and 1 at 2.46 Å) and 3 Ca at 2.95 Å"}, "shortest_distances_of_other_pairs_Å": {"Ca–Mn": 3.47, "Ca–Ca": 3.94}, "lowest_mixture_of_other_formulas": [{"formula": "CaCuP", "space_group": "P6_3/mmc", "share_of_atoms": 0.545, "formation_energy_eV_per_atom": -0.997, "structure_is_from": "the Materials Project"}, {"formula": "CaMn2P2", "space_group": "P-3m1", "share_of_atoms": 0.455, "formation_energy_eV_per_atom": -0.989, "structure_is_from": "the Materials Project"}], "energy_above_that_mixture_meV_per_atom": -1}, "structure": {"cell": {"a": 4.024, "c": 14.734}, "sites": [["Ca", "1a", 0, 0, 0], ["Ca", "2c", 0, 0, 0.2672], ["Mn", "2d", "1/3", "2/3", 0.4418], ["Cu", "2d", "1/3", "2/3", 0.8654], ["P", "2d", "1/3", "2/3", 0.1335], ["P", "2d", "1/3", "2/3", 0.6091]], "relaxed_in": "r²SCAN", "before_relaxation": {"source": "a calculated one from the Alexandria database", "space_group": "P-3m1", "cell": {"a": 3.93, "c": 14.833}, "sites": [["Ca", "1a", 0, 0, 0], ["Ca", "2c", 0, 0, 0.2759], ["Mn", "2d", "1/3", "2/3", 0.4457], ["Cu", "2d", "1/3", "2/3", 0.861], ["P", "2d", "1/3", "2/3", 0.1363], ["P", "2d", "1/3", "2/3", 0.5995]]}}, "notes_on_the_results": {"notes": ["The states at the Fermi level are averaged over about 0.1 eV. Its bands overlap so little that this average may be what gives it most of them, so they and the Sommerfeld coefficient are only rough.", "Through its 6 P, Ca1 shares faces with 2 Ca, edges with 6 Ca and 6 Cu, and corners with 12 Ca (Ca–P–Ca 135°) and 6 Cu. Through its 6 P, Ca2 shares a face with 1 Ca, edges with 6 Ca, 3 Mn and 3 Cu, and corners with 6 Ca (Ca–P–Ca 135°), 6 Mn and 3 Cu. Through its 4 P, Mn shares edges with 3 Ca and 3 Mn, and corners with 6 Ca and 6 Mn (Mn–P–Mn 111°). Through its 3 P, Cu shares edges with 6 Ca, and corners with 6 Ca and 6 Cu (Cu–P–Cu 120°).", "The formation energy is relative to fcc Ca, antiferromagnetic δ-Mn (lower in r²SCAN than its usual form), fcc Cu and black P (measured enthalpies usually start from red P or else from white P, which lies higher).", "In its magnetic order, a distortion shifts atoms by up to 0.03 Å, which is averaged out in the structure that is given.", "Any gap is under 0.05 eV, as the valence and conduction bands touch or nearly do.", "Its bands, in r²SCAN, touch or overlap only slightly, and that functional can close a real gap."]}, "run_times": {"relaxation_and_ground_state": ["The learned potential PET-OMat, first guess at the structure, which DFT may not use (11 atoms): 10 s on 4 vCPUs (AMD EPYC).", "r²SCAN single point, 7 runs (11 atoms, spin-polarised): from 13 s (72 k-points) to 27 s (300 k-points, light settings) on 4 vCPUs (AMD EPYC), summing to 2.4 min.", "r²SCAN single point, 20 runs (spin-polarised): from 11 s (22 atoms, 144 k-points, light settings) to 3.7 min (44 atoms, 192 k-points) on 16 vCPUs (AMD EPYC), summing to 18 min.", "r²SCAN relaxation, 9 runs (spin-polarised): from 14 s (11 atoms, 225 k-points, 6 steps) to 2.1 min (44 atoms, 48 k-points, 6 steps) on 16 vCPUs (AMD EPYC), summing to 6.7 min.", "r²SCAN single point with band energies, 2 runs (44 atoms, 192 k-points, spin-polarised): 3.1 min (bands at 20 k-points) and 5.8 min (bands at 113 k-points) on 16 vCPUs (AMD EPYC).", "Together these used 9.1 vCPU-hours."]}}